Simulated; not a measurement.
{"formula": "BaCu2O2", "space_group": "I4_1/amd", "property": "point defect", "of": {"defect": "Cu on Ba's site"}, "method": {"name": "HSE06 supercell at one k-point, with the atoms held where r²SCAN left them after a search in PBEsol, and corrected for its size", "program": "VASP 6.6.1, with our DFT code for the band gap and the permittivities, and pydefect 0.10.1 for the correction", "known_error": "This sort of defect wasn't checked systematically, but donors' levels deeper than 0.1 eV were 0.3 eV from measured ones on average, and anion vacancies' 0.5 eV."}, "notes": ["Charges from +1 to −3 were calculated, in a supercell of 50 atoms whose images lie 10.0 Å apart. There, at one mean-value k-point, away from Γ, VASP relaxed 17 defect structures with PBEsol, and then, with r²SCAN, the best at each charge that the defect held. A relaxation stops, often at its first step in the second functional, once it is predicted to gain under 4 meV more in the first or 8 meV in the second, and that gain is counted. One that runs out of steps may have up to 50 meV left. The size correction (after Kumagai and Oba) uses a static permittivity of 11.0 to 16.5 by axis.", "VASP then ran HSE06 on six of the defect's structures and on the perfect cell, with the atoms held. Those are the states that were stable in r²SCAN or might become so, and the hybrid hasn't tested any other charge. The valence-band top is the perfect cell's highest level, moved by r²SCAN's step from its k-point to the true top, and the gap of 2.6 eV is HSE06's by our DFT code.", "The remaining notes are on the crystal's structure and ground state.", "r²SCAN puts Cu's and Ag's filled d levels too high, so such a compound's gap is typically 0.8 to 1.5 eV too narrow, and can close."], "caution": "Some of these results are doubtful; see the notes after them.", "structure": {"origin_choice": 2, "cell": {"a": 5.729, "c": 10.033}, "sites": [["Ba", "4a", 0, 0.75, 0.125], ["Cu", "8d", 0, 0, 0.5], ["O", "8e", 0, 0.25, 0.1372]], "relaxed_in": "r²SCAN", "starting_structure": "a measured one from the Crystallography Open Database"}, "values": {"host_band_gap_eV": 2.58, "stable_charges": null, "transition_levels": [{"charges": "0/-1", "above_valence_band_eV": null, "below_conduction_band_eV": null}]}, "ground_state": {"method": "r²SCAN", "program": "our DFT code", "energy_above_hull_meV_per_atom": 0, "magnetic_order": "none"}, "notes_on_the_results": {"notes": ["The study in r²SCAN has these doubts. A separate search, for the crystal's doping limits, found this defect lower, with a formation energy at the valence-band top of 1.82 eV at a charge of −1. So which charges are stable isn't settled, nor is any level or energy that this undercuts. The hybrid ran only on its structures, so a level beside a charge of 0 and −1 isn't settled here either.", "As the Fermi level rises through the gap, the defect's charge seems to go from 0 to −1. (0/−1) isn't settled, and came out 0.28 eV above the valence-band top and 2.31 eV below the conduction-band bottom. No positive state was found to be stable in the gap (though the crossing (+1/0) lies only 0.23 eV inside the valence band).", "Counting from the valence-band top, the study from r²SCAN's energies, in the same gap, has (0/−1) at 0.82 eV. Not all of that study's levels are settled.", "At a charge of −1, it has 2 O at 1.89 Å, where Ba had 6 O at 2.63 to 2.87 Å, and lies 1.6 Å off the site. At a charge of 0, with one unpaired electron and 38% of the atoms' spin on one Cu, it has 3 O at 1.96 to 2.08 Å, where Ba had 6 O at 2.63 to 2.87 Å, and lies 1.3 Å off the site.", "At a charge of +1 at least one starting structure didn't settle, or rearranged the whole cell, and is left out. Where Cu has a partly filled d or f shell, its levels are less sure, since its structures and spins are r²SCAN's, and a hybrid too can misplace such a shell.", "Places off the site weren't searched at a charge of −1, and so small an ion may lie lower at one. Only the nearest neighbours are listed, so longer bonds may be left out.", "HSE06 often makes so wide a gap too narrow, by a few tenths of an eV or, in the widest, by over 2 eV, so levels may lie further from one edge or both than is given, and one just inside the true gap may be missed."]}, "run_times": {"this_property": ["Our DFT code, r²SCAN single point (10 atoms, 75 k-points): 9 s on 4 vCPUs (Intel Xeon Platinum 8259CL).", "Our DFT code, HSE06 single point (10 atoms, 75 k-points): 19 s on 16 vCPUs (AMD EPYC).", "Our DFT code, r²SCAN single point with band energies (10 atoms, 5×5×5 k-mesh, bands at 4 k-points): 8 s on 4 vCPUs (AMD EPYC).", "Our DFT code, r²SCAN DFPT Γ-point phonons, permittivity and Born charges with their ground state (10 atoms, 5×5×5 k-mesh, 5×5×5 k-mesh for the density and further k-points of its own for the field's response): 31 s on 16 vCPUs (AMD EPYC).", "pydefect, finite-size charge corrections, 29 runs: 2 to 3 s each on 4 vCPUs (AMD EPYC), summing to 65 s.", "Its runs, timed or not, include those on the perfect crystal, and the semilocal search for the defect's structures."]}}